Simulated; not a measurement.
{"formula": "InPS4", "space_group": "I-4", "property": "relaxed structure and ground state", "method": {"name": "r²SCAN+D4", "program": "dft", "in_general": "The crystal is relaxed with density functional theory in a plane-wave PAW code, using r²SCAN+D4, with spin. That is r²SCAN, a meta-GGA functional, with the D4 correction for dispersion forces. DFT starts from a learned potential's guess (PET-MAD or PET-OMat) where that lies near the starting structure, and from the starting structure too where the guess goes far. A few collinear magnetic orders are tried wherever a moment survives, and the relaxation keeps the starting symmetry unless such an order lowers it. All this is at 0 K, for perfectly ordered crystals, without zero-point energy, spin–orbit coupling or a Hubbard U. D4 adds an attraction between pairs of atoms, whose strength goes by their elements, their numbers of neighbours and their estimated charges, and a term for triples. For many elements the pairs' strength can change abruptly with the number of neighbours, which put steps of up to 40 meV per atom in the energies of their measured crystals as we scaled the cells. Such steps turned up with Be, Na, Mg, K, Ca, Cr, Mn, Fe, Co, Ni, Rb, Sr, Tc, Ru, Pd, In, Sn, Cs, Ba, Eu, Re, Os, Tl and Pb, though seldom with some of them. Smaller ones, of up to about 7 meV per atom, also turned up with some of the other elements, most often Mo and W."}, "notes": ["The dispersion term of r²SCAN+D4 can change abruptly with an atom's number of neighbours. As we scaled measured crystals' cells, this put steps of up to 8 meV per atom in the energies of some with In. We didn't check this crystal or its elements' references for such a step. One could make its cell and energy wrong."], "structure": {"cell": {"a": 5.67, "c": 9.039}, "sites": [["In", "2a", 0, 0, 0], ["P", "2c", 0, 0.5, 0.25], ["S", "8g", 0.1943, 0.2627, 0.3693]], "relaxed_in": "r²SCAN+D4", "starting_structure": "a measured one from the Crystallography Open Database", "before_relaxation": {"space_group": "I-4", "cell": {"a": 5.623, "c": 9.058}, "sites": [["In", "2a", 0, 0, 0], ["P", "2c", 0, 0.5, 0.25], ["S", "8g", 0.1943, 0.2611, 0.3698]]}}, "values": {"volume_Å3_per_atom": 24.22, "density_g_per_cm3": 3.13, "formation_energy_eV_per_atom": -0.498, "band_gap_eV": 2.86, "least_direct_gap_eV": 2.93, "magnetic_order": "none"}, "measured": ["Measured at an unlisted temperature: a = 5.623 Å and c = 9.058 Å (Diehl and Carpentier, Acta Crystallographica B 34, 1097, 1978; COD 2106498). The relaxed volume is 1.5% larger. In the measured cell, the relaxed fractional coordinates put every atom within 0.01 Å of its measured place."], "notes_on_the_results": {"notes": ["Relaxed InPS₄: space group I-4, 6 atoms in the primitive cell, 24.22 Å³ per atom, 3.13 g/cm³", "Neighbours: In has 4 S at 2.49 Å [InS₄ tetrahedron, angles 103 to 123°]. P has 4 S at 2.05 Å. S has 1 P at 2.05 Å and 1 In at 2.49 Å (P–S–In 106°).", "Formation energy: −0.498 eV per atom, from fcc In (space group Fm-3m, not its usual form), black P (space group Cmce; measured enthalpies start from red P or else from white P, which lies higher) and orthorhombic S₈ (space group Fddd).", "Magnetism: no moments survive from a start with parallel spins.", "Band gap (r²SCAN+D4): 2.86 eV, indirect, from the zone-boundary point k = (0.5, 0.5, 0) to Γ. The least direct gap is 2.93 eV, at the zone-boundary point k = (0.5, 0.5, 0). Here k is in the reciprocal axes of the conventional cell."]}, "run_times": {"this_calculation": ["r²SCAN+D4 single point, 2 runs (6 atoms): 6 s (245 k-points) and 7 s (4×4×4 k-mesh, spin-polarised) on 4 vCPUs (AMD EPYC).", "r²SCAN+D4 relaxation (6 atoms, 4×4×4 k-mesh, 7 steps): 8 s on 4 vCPUs (AMD EPYC).", "r²SCAN+D4 single point with band energies, 2 runs (6 atoms, 4×4×4 k-mesh): 5 s (bands at 18 k-points) and 8 s (bands at 80 k-points) on 4 vCPUs (AMD EPYC).", "Together these used 2.3 vCPU-minutes."]}}